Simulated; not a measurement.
{"formula": "ZrTiAs", "space_group": "Pnma", "property": "magnetic ground state among collinear orders", "method": {"name": "r²SCAN", "program": "dft", "known_error": "On metals with no moment on V to Ni or in an f shell in our tests, it told rightly whether a magnet has a net moment or is an antiferromagnet in 4 of 7, gave moments to 7 of 18 that have no magnetic order, and made weak magnets' moments several times too large. Its competing phases and elements may have used any of our builds. Put on one zero, their energies agreed within 0.13 meV per atom in nine of ten, but about one magnetic run in fifty ended in another state."}, "notes": ["The moments are spins alone, and a site's is that within a sphere whose radius is about 0.4 of its atom's shortest bond.", "r²SCAN can give a metal moments that are too large, or that the real one lacks, and can choose the wrong order."], "caution": "Some of these results are doubtful; see the notes after them.", "structure": {"cell": {"a": 6.906, "b": 3.666, "c": 8.403}, "sites": [["Zr", "4c", 0.0447, 0.25, 0.1675], ["Ti", "4c", 0.1318, 0.25, 0.5584], ["As", "4c", 0.2561, 0.25, 0.8603]], "relaxed_in": "r²SCAN", "starting_structure": "a calculated one from the Open Quantum Materials Database"}, "values": {"magnetic_order": "antiferromagnetic", "kind_of_order_is_decided_in_this_method": false, "net_moment_μB_per_formula_unit": 0.0, "site_moments_μB": {"Ti": [0.51, -0.51, 0.04, -0.04]}, "list_of_orders": [{"order": "the ground state's order (spins opposed in half of the Ti–Ti pairs at 2.77 Å and half at 5.50 Å)", "energy_meV_per_magnetic_atom": -2.8}, {"order": "spins opposed in half of the Ti–Ti pairs at 2.77 Å, all at 4.71 Å, half at 4.86 Å, half at 5.50 Å and all at 6.23 Å (0.4 μB on Ti)", "energy_meV_per_magnetic_atom": -1.7}, {"order": "spins opposed in half of the Ti–Ti pairs at 2.77 Å, none at 4.71 Å, half at 4.86 Å, half at 5.50 Å and none at 6.23 Å", "energy_meV_per_magnetic_atom": -0.9}, {"order": "parallel spins", "energy_meV_per_magnetic_atom": 0}]}, "ground_state": {"method": "r²SCAN", "program": "dft", "energy_above_hull_meV_per_atom": 0}, "notes_on_the_results": {"notes": ["By their coarse meshes of k-points, the list's energies can be several meV off.", "The magnetic order is undecided, since the lowest states are too close to rank with confidence. One of them has a net moment of 0.4 μB per formula unit, and the values are for another. Spins are opposed in half of the Ti–Ti pairs at 2.76 Å and in all at 3.67 Å. The spins form alternating (112) layers, 2.6 Å apart.", "This is the lowest state found from 13 collinear starts. The list's distances and energies, per magnetic atom, are from rougher runs with fewer k-points, on the structure relaxed from parallel spins. With the two compared states relaxed and with the full k-points, this state lies 3.3 meV per magnetic atom below parallel spins. The list leaves out further states, from +3.3 up. The atoms that count as magnetic here are half of the Ti.", "In its magnetic order, a distortion shifts atoms by up to 0.01 Å, which is averaged out in the structure that is given."]}}